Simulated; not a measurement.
{"formula": "NaCuCrSe3", "space_group": "P2_1/m", "property": "electric field gradients and quadrupole couplings", "method": {"name": "r²SCAN", "program": "dft", "known_error": "In our tests on 74 crystals, none a known magnet or with a U, 83 quadrupole couplings lay typically 10% from the measured ones, but small ones can be far off, and in four salts with nearly degenerate d orbitals Fe's Mössbauer splittings were mostly 1.6 to 3 times too large."}, "notes": ["The gradients are for atoms at rest. Vzz is the tensor's principal value of largest size. A coupling is the size of eQVzz/h, for the isotope's tabulated quadrupole moment Q (Stone, IAEA, INDC(NDS)-0833, 2021). A site's number counts its element's sites in the structure's order.", "The gradients are those of the magnetic state, whose order, uneven filling of the orbitals or slight distortion can give a site a gradient or an asymmetry that the structure's symmetry forbids. Where it makes a site's atoms differ, the largest is given. An NQR line leaves out the hyperfine field of that order, which would split it.", "The remaining notes are on the crystal's structure and ground state.", "Without a U, r²SCAN can turn an insulating sulfide or selenide with moments into a metal, as r²SCAN did GaV₄S₈ in our tests, though most such metals had no gap in HSE06 either.", "r²SCAN can give a metal moments that are too large, or that the real one lacks, and can choose the wrong order."], "caution": "Some of these results are doubtful; see the notes after them.", "structure": {"cell": {"a": 7.958, "b": 3.694, "c": 8.995, "beta": 109.14}, "sites": [["Na", "2e", 0.2109, 0.25, 0.2441], ["Cu", "2e", 0.0805, 0.25, 0.5972], ["Cr", "2e", 0.6762, 0.25, 0.1541], ["Se", "2e", 0.1127, 0.25, 0.8675], ["Se", "2e", 0.5474, 0.25, 0.856], ["Se", "2e", 0.7566, 0.25, 0.459]], "relaxed_in": "r²SCAN", "starting_structure": "a calculated one from the Alexandria database"}, "values": {"sites": {"Na": {"Vzz_1e21_V_per_m2": 0.29, "asymmetry": 0.38, "isotope": "23Na", "quadrupole_coupling_size_MHz": 0.73, "highest_NQR_line_MHz": 0.374}, "Cu": {"Vzz_1e21_V_per_m2": 3.45, "asymmetry": 0.76, "Vzz_axis": "at 85° to its shortest bond (to Se)", "isotope": "63Cu", "quadrupole_coupling_size_MHz": 18.3, "highest_NQR_line_MHz": 10.0}, "Cr": {"Vzz_1e21_V_per_m2": 1.26, "asymmetry": 0.19, "isotope": "53Cr", "quadrupole_coupling_size_MHz": 4.58, "highest_NQR_line_MHz": 2.31}, "Se1": {"Vzz_1e21_V_per_m2": -4.52, "asymmetry": 0.05}, "Se2": {"Vzz_1e21_V_per_m2": -8.47, "asymmetry": 0.51}, "Se3": {"Vzz_1e21_V_per_m2": -13.6, "asymmetry": 0.1}}}, "ground_state": {"method": "r²SCAN", "program": "dft", "energy_above_hull_meV_per_atom": 37, "magnetic_order": "ferromagnetic", "kind_of_order_is_decided_in_this_method": false}, "notes_on_the_results": {"notes": ["By Löwdin's projections, Cu's d orbitals hold 9.70 electrons, and dxy + dx²−y² − (dxz + dyz)/2 − dz² is +0.07, with z along the axis of Vzz. These counts move charge from anions to cations, so they compare only between sites with like neighbours, and to about 0.03 electron. A positive imbalance makes Vzz more positive, but uneven p orbitals, which aren't counted, often outweigh it.", "At Na, Cr, Se1, Se2 and Se3, a coarser mesh of k-points may change the gradient by up to a quarter, or by 0.04 × 10²¹ V/m² where it is small.", "The remaining notes are on the crystal's structure and ground state.", "The magnetic order is undecided, since the lowest states are too close to rank with confidence."]}, "run_times": {"this_property": ["r²SCAN single point with electric field gradients, 2 runs (12 atoms, spin-polarised): 2.2 min (360 k-points) and 2.2 min (756 k-points) on 16 vCPUs (Intel Xeon).", "r²SCAN single point (12 atoms, 360 k-points, spin-polarised): 1.7 min on 16 vCPUs (Intel Xeon).", "Together these used 98 vCPU-minutes."]}}